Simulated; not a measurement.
{"formula": "MnSnF6", "space_group": "R-3", "property": "infrared spectrum", "method": {"name": "r²SCAN+U (U = 1.7 eV on Mn), from the harmonic vibrations at Γ and the Born charges, with those charges from Berry phases, and with the electronic permittivity in HSE06", "program": "dft", "known_error": "In our tests of r²SCAN on 200 measured infrared and Raman lines of 41 crystals, half of the frequencies were within 1.6% and nine in ten within 7%, soft ones worst, but no intensity was compared with a measurement; none of those tests was on a magnet."}, "notes": ["In our tests HSE06's electronic permittivity was 5% below the measured one in MnO, and 7 to 25% below PBEsol+U's in four oxides.", "By symmetry, the optical modes are 3Ag + 3Eg, seen in Raman spectra alone; and 4Au + 4Eu, seen in infrared spectra alone.", "The magnetic order has less symmetry than the atoms, and the modes are averaged over its domains, so any splitting that it causes is left out.", "The lines are at their harmonic, transverse frequencies. Stability away from Γ wasn't calculated. Intensities are areas, averaged over directions and for a mole of the formula as it's written. A relative one has the largest as 100, and is null where symmetry forbids the line. Brackets give the direction of the field that is absorbed. Only the main shares of the kinetic energy are given. A line with no motion named may still stretch bonds.", "The values leave out spin–orbit coupling.", "The remaining notes are on the crystal's structure and ground state.", "In our tests on five chlorides and bromides, the gap in r²SCAN with a U was up to 1.5 eV too narrow. We have tested no fluoride, whose gap may be several eV too narrow.", "r²SCAN+U can choose the wrong magnetic order, or give one to a crystal that really has none."], "values": {"infrared_active_lines": 8, "strongest_line_cm-1": 550, "its_intensity_km_per_mol": 706, "total_intensity_km_per_mol": 1882, "highest_polar_longitudinal_frequency_cm-1": 634, "lines": [{"frequency_cm-1": 104, "symmetry": "Eg", "relative_intensity": null, "raman_active": true, "kinetic_energy": "F 100%"}, {"frequency_cm-1": 140, "symmetry": "Eu (⊥ c)", "relative_intensity": 10, "raman_active": false, "kinetic_energy": "F 89%"}, {"frequency_cm-1": 157, "symmetry": "Au (∥ c)", "relative_intensity": 11, "raman_active": false, "kinetic_energy": "F 65%, Mn 35%"}, {"frequency_cm-1": 177, "symmetry": "Eu (⊥ c)", "relative_intensity": 26, "raman_active": false, "kinetic_energy": "F 44%, Mn 36%, Sn 20%"}, {"frequency_cm-1": 184, "symmetry": "Ag", "relative_intensity": null, "raman_active": true, "kinetic_energy": "F 100%"}, {"frequency_cm-1": 195, "symmetry": "Au (∥ c)", "relative_intensity": 21, "raman_active": false, "kinetic_energy": "F 79%, Sn 19%"}, {"frequency_cm-1": 247, "symmetry": "Ag", "relative_intensity": null, "raman_active": true, "kinetic_energy": "F 100%"}, {"frequency_cm-1": 262, "symmetry": "Eg", "relative_intensity": null, "raman_active": true, "kinetic_energy": "F 100%"}, {"frequency_cm-1": 291, "symmetry": "Eu (⊥ c)", "relative_intensity": 36, "raman_active": false, "kinetic_energy": "F 43%, Mn 33%, Sn 24%", "motion": "stretches Mn–F"}, {"frequency_cm-1": 294, "symmetry": "Au (∥ c)", "relative_intensity": 3, "raman_active": false, "kinetic_energy": "Mn 45%, F 33%, Sn 22%", "motion": "stretches Mn–F"}, {"frequency_cm-1": 460, "symmetry": "Eg", "relative_intensity": null, "raman_active": true, "kinetic_energy": "F 100%", "motion": "stretches Sn–F"}, {"frequency_cm-1": 550, "symmetry": "Eu (⊥ c)", "relative_intensity": 100, "raman_active": false, "kinetic_energy": "F 84%, Sn 15%", "motion": "stretches Sn–F"}, {"frequency_cm-1": 551, "symmetry": "Au (∥ c)", "relative_intensity": 59, "raman_active": false, "kinetic_energy": "F 83%, Sn 17%", "motion": "stretches Sn–F"}, {"frequency_cm-1": 597, "symmetry": "Ag", "relative_intensity": null, "raman_active": true, "kinetic_energy": "F 100%", "motion": "stretches Sn–F and Mn–F"}]}, "structure": {"cell": {"a": 5.291, "c": 14.319}, "sites": [["Mn", "3a", 0, 0, 0], ["Sn", "3b", 0, 0, 0.5], ["F", "18f", 0.0121, 0.3842, 0.2468]], "relaxed_in": "r²SCAN+U (U = 1.7 eV on Mn)", "starting_structure": "a calculated one from the Materials Project"}, "ground_state": {"method": "r²SCAN+U", "program": "dft", "energy_above_hull_meV_per_atom": 0, "magnetic_order": "antiferromagnetic"}, "notes_on_the_results": {"notes": ["The Born charges, as means over directions and each element's atoms, are 2.45 for Mn, 3.79 for Sn and −1.04 for F."]}, "run_times": {"this_property": ["r²SCAN+U finite-difference Γ-point phonons with their ground state (16 atoms, 48 k-points, spin-polarised): 18 min on 16 vCPUs (AMD EPYC).", "r²SCAN+U single point with Berry-phase polarisation, 25 runs (16 atoms, 60 k-points, spin-polarised): 35 to 63 s each on 16 vCPUs (AMD EPYC), summing to 22 min.", "HSE06 single point (16 atoms, 12 k-points, spin-polarised): 14 s on 16 vCPUs (AMD EPYC).", "HSE06 DFPT permittivity and Born charges with their ground state (16 atoms, 12 k-points, spin-polarised): 5.4 min on 16 vCPUs (AMD EPYC).", "Together these used 12 vCPU-hours."]}}